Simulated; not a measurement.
{"formula": "PbS", "space_group": "Fm-3m", "property": "a dopant's or impurity's charge states, levels and formation energy", "of": {"defect": "Zr on Pb's site"}, "series": ["Guests on Pb's site in PbS (Fm-3m)", "Zr on Pb's site in different crystals"], "results": {"r²SCAN+rVV10": {"method": {"name": "r²SCAN+rVV10 supercell at one k-point, searched from several starting structures in PBEsol, corrected for its size, and set against HSE06's band edges, with the energies of the states that are stable or nearly so from a larger supercell of 128 atoms at four k-points", "program": "VASP 6.6.1 for the supercells and the alignment of the band edges, and our DFT code for the host's permittivities, gap in HSE06 and competing phases, with our own scripts for the search, the relaxations and the size correction", "known_error": "As it's run here, against 33 measured levels of 4d and 5d metals on a site (21 in Si or Ge), this method was 0.18 eV off on average, or 14% of the gap (35% at worst), and mostly too high, where guessing mid-gap is 26% off. Any that it didn't find in the gap (5) count as at its edge. That passed our mark. For impurities of all sorts it missed our pass mark in Ge, since it lacked over a fifth of the levels and it often mistook the change from one guest to another: 29 levels were 24% of the gap off on average, and mostly too high. The tests of the method as it's run here weren't blind: the calculation, and our rules for which values count, were refined after results on those cases had been seen, though nothing was fitted to them. Formation energies were checked only for 8 interstitial 3d metals in Si, and were 0.43 eV (16%) from measured ones on average, and mostly too low.", "formation_energies": "They are VASP's, all lowered by 0.01 eV, which is our DFT code's difference from it on single points at a charge of +2, each with its own elements. That is because VASP's PAW files here are lighter."}, "values": {"host_band_gap_in_HSE06_eV": 0.8, "stable_charges": [2, 1, 0], "further_charges_may_be_stable": true, "transition_levels": [{"charges": "+2/+1", "rests_on": "a hydrogen-like model with r²SCAN's band mass", "above_valence_band_eV": 0.8, "below_conduction_band_eV": 0.0, "kind": "shallow donor"}, {"charges": "+1/0", "rests_on": "a hydrogen-like model with r²SCAN's band mass", "above_valence_band_eV": 0.8, "below_conduction_band_eV": 0.0, "kind": "shallow donor"}], "formation_energy_with_fermi_level_at_valence_band_top_eV": {"+2": -1.06, "+1": -0.26, "0": 0.54}, "formation_energy_with_fermi_level_in_mid_gap_eV": -0.26, "growth_for_these_energies": {"favours_the_defect": "most", "chemical_potentials_from_elements_at_0_K_eV": {"Zr": -2.82, "Pb": 0.0}, "in_equilibrium_with": ["elemental Pb", "solid PbZrS₃ from the Materials Project"]}}, "bader_charges": {"method": "Bader's partition of r²SCAN+rVV10's density in our DFT code, on VASP's structures and spins, in units of e. They are usually much smaller than formal charges.", "by_the_cell's_charge": {"+2": {"guest": 2.19, "atom_that_it_replaces": 1.06, "nearest_neighbours": [{"element": "S", "count": 6, "mean_charge": -1.1, "in_the_perfect_crystal": -1.06}]}}}, "second_code": {"method": "Our DFT code repeated the stable states in r²SCAN+rVV10 as single points on VASP's structures and spins, with its own PAW files and its own energies of the elements. It then searched each for a lower electronic state, with the spin free and the atoms held. The structures, the band edges, any change in a larger supercell and any hydrogen-like estimate are taken from the first calculation, so those aren't checked.", "formation_energy_from_the_elements_in_mid_gap": {"VASP_eV": -3.07, "dft_eV": -3.08, "difference_as_percent": -0.2}, "search_by_charge": {"+2": "It found no state more than 0.05 eV lower."}}}, "HSE06": {"method": {"name": "HSE06 supercell at one k-point, with the atoms relaxed from where r²SCAN+rVV10 left them after a search in PBEsol, and corrected for its size, with r²SCAN+rVV10's changes of energy in a larger supercell of 128 atoms at four k-points", "program": "Our DFT code, after the semilocal runs in VASP 6.6.1, with our own scripts for the search, the relaxations and the size correction", "known_error": "As it's run here, against 33 measured levels of 4d and 5d metals on a site (21 in Si or Ge), this method was 0.12 eV off on average, or 10% of the gap (32% at worst), and mostly too high, where guessing mid-gap is 26% off. Any that it didn't find in the gap (6) count as at its edge. That passed our mark. For impurities of all sorts it missed our pass mark in Ge, since it lacked over a fifth of the levels and it often mistook the change from one guest to another: 30 levels were 24% of the gap off on average, and mostly too high. The tests of the method as it's run here weren't blind: the calculation, and our rules for which values count, were refined after results on those cases had been seen, though nothing was fitted to them."}, "values": {"host_band_gap_eV": 0.8, "stable_charges": [2, 1, 0], "further_charges_may_be_stable": true, "transition_levels": [{"charges": "+2/+1", "rests_on": "a hydrogen-like model with r²SCAN's band mass", "above_valence_band_eV": 0.8, "below_conduction_band_eV": 0.0, "kind": "shallow donor"}, {"charges": "+1/0", "rests_on": "a hydrogen-like model with r²SCAN's band mass", "above_valence_band_eV": 0.8, "below_conduction_band_eV": 0.0, "kind": "shallow donor"}]}}, "DD-RSH-CAM": {"method": {"name": "DD-RSH-CAM supercell at one k-point, with the atoms relaxed from where r²SCAN+rVV10 left them after a search in PBEsol, and corrected for its size, with r²SCAN+rVV10's changes of energy in a larger supercell of 128 atoms at four k-points", "program": "Our DFT code, after the semilocal runs in VASP 6.6.1, with our own scripts for the search, the relaxations and the size correction", "known_error": "As it's run here, against 31 measured levels of 4d and 5d metals on a site (21 in Si or Ge), this method was 0.17 eV off on average, or 13% of the gap (32% at worst), and mostly too high, where guessing mid-gap is 25% off. Any that it didn't find in the gap (6) count as at its edge. That passed our mark. It gave no value for 2 more. For impurities of all sorts it missed our pass mark in Ge, since it lacked over a fifth of the levels and it often mistook the change from one guest to another: 30 levels were 23% of the gap off on average, and mostly too high. The tests of the method as it's run here weren't blind: the calculation, and our rules for which values count, were refined after results on those cases had been seen, though nothing was fitted to them."}, "values": {"host_band_gap_eV": 0.59, "stable_charges": [2, 1, 0], "further_charges_may_be_stable": true, "transition_levels": [{"charges": "+2/+1", "rests_on": "a hydrogen-like model with r²SCAN's band mass", "above_valence_band_eV": 0.59, "below_conduction_band_eV": 0.0, "kind": "shallow donor"}, {"charges": "+1/0", "rests_on": "a hydrogen-like model with r²SCAN's band mass", "above_valence_band_eV": 0.59, "below_conduction_band_eV": 0.0, "kind": "shallow donor"}]}}}, "agreement": "The functionals r²SCAN+rVV10, HSE06 and DD-RSH-CAM agree that this defect can turn positive (a donor level), and that it is stable at a charge of +2, +1 and 0. A level counts here however deep it is, and needn't dope the crystal. Further charges may be stable in each. Of the levels that can be compared, (+2/+1) differs most: r²SCAN+rVV10, HSE06 and DD-RSH-CAM make it shallow by the same hydrogen-like model, and differ by under 1% of the gap. These results aren't independent: the hybrids start from r²SCAN+rVV10's structures and spins, or from each other's, and try no other charge, and r²SCAN+rVV10 takes HSE06's band edges.", "formation_energy_from_the_elements_in_mid_gap": {"about": "The guest comes from its element at 0 K, and any atom that it replaces returns to its own, so no compound limits their chemical potentials. The Fermi level is in the middle of HSE06's gap, and each method has its own lowest charge there. The elements have r²SCAN's structures and magnetic orders in each method, but for weak moments and moves worth under 0.05 eV, and any change that r²SCAN found in a larger supercell is added in each. Unless it's noted otherwise, the r²SCAN and rev-vdW-DF2 values are VASP's, shifted by our DFT code's difference from it on single points in r²SCAN. The HSE06 value comes from the same code and supercells as its levels, with no dispersion forces. The rev-vdW-DF2 value comes from single points in VASP on r²SCAN's structures and spins, at each charge within 0.5 eV of the lowest in r²SCAN. HSE06's and rev-vdW-DF2's formation energies haven't been checked against measurements. HSE06's value rests on elemental Zr, and a hybrid is poorly suited to a metal with partly filled d bands.", "r²SCAN+rVV10": {"program": "VASP, shifted towards our DFT code", "charge": 2, "energy_eV": -3.08}, "HSE06": {"program": "our DFT code", "charge": 2, "energy_eV": -3.27, "by_charge_with_fermi_level_at_valence_band_top_eV": {"+2": -4.08}}, "rev-vdW-DF2": {"program": "VASP, shifted towards our DFT code", "charge": 2, "energy_eV": -2.75}, "agreement": {"on_the_sign": "they agree", "spread_eV": 0.52, "spread_as_percent_of_the_mean_size": 17}}, "explaining_quantities": {"about": "These are for the first supercell, and the charges that came out stable, except those whose energy is only an estimate. Each functional relaxes from the last one's structure, and stops once it's predicted to gain under 8 meV more (16 in r²SCAN, after its first step), so distances may be a few hundredths of an Å off its own minimum, or still the last one's. One k-point can split bonds that should be equal, by as much as 6% for a soft centre in a narrow gap, and so a splitting of that size doesn't show a real distortion. A guest's move off its site may be false too. Orbitals are Kohn–Sham ones at the supercell's one k-point, which misses the band edges, and count from that functional's own valence-band top with no correction for the cell's charge, so they aren't transition levels. The nearest atoms needn't all be bonded.", "host_band_edges_on_r²SCAN+rVV10's_structure_with_the_mean_potentials_aligned": {"r²SCAN+rVV10": {"valence_band_top_eV": 0.0, "conduction_band_bottom_eV": 0.6}, "HSE06": {"valence_band_top_eV": -0.15, "conduction_band_bottom_eV": 0.66}}, "host_static_permittivity_in_r²SCAN_principal_values": [217.1, 217.1, 217.1], "r²SCAN+rVV10": {"moments_and_shares": "within VASP's atomic spheres", "nearest_atoms_of_the_replaced_atom_Å": {"S": [2.97, 2.97, 2.97, 2.97, 2.97, 2.97]}, "by_charge": {"+2": {"nearest_atoms_Å": {"S": [2.61, 2.62, 2.65, 2.65, 2.65, 2.65]}, "guest_off_its_site_Å": 0.01, "largest_move_of_a_host_atom_Å": 0.36, "the_cell's_moment_μB": 0, "highest_filled_orbital": {"eV": -0.47, "percent_on_the_guest": 2}, "lowest_empty_orbital": {"eV": 0.95, "percent_on_the_guest": 2}}}}, "HSE06": {"moments_and_shares": "Hirshfeld's and Voronoi's, in our DFT code", "nearest_atoms_of_the_replaced_atom_Å": {"S": [2.97, 2.97, 2.97, 2.97, 2.97, 2.97]}, "by_charge": {"+2": {"nearest_atoms_Å": {"S": [2.59, 2.59, 2.63, 2.63, 2.63, 2.63]}, "guest_off_its_site_Å": 0.0, "largest_move_of_a_host_atom_Å": 0.39, "the_cell's_moment_μB": 0, "highest_filled_orbital": {"eV": -0.52, "percent_on_the_guest": 2}, "lowest_empty_orbital": {"eV": 1.19, "percent_on_the_guest": 1}}}}, "DD-RSH-CAM": {"moments_and_shares": "Hirshfeld's and Voronoi's, in our DFT code", "nearest_atoms_of_the_replaced_atom_Å": {"S": [2.97, 2.97, 2.97, 2.97, 2.97, 2.97]}, "by_charge": {"+2": {"nearest_atoms_Å": {"S": [2.58, 2.59, 2.62, 2.62, 2.62, 2.63]}, "guest_off_its_site_Å": 0.0, "largest_move_of_a_host_atom_Å": 0.39, "the_cell's_moment_μB": 0, "highest_filled_orbital": {"eV": -0.56, "percent_on_the_guest": 2}, "lowest_empty_orbital": {"eV": 1.0, "percent_on_the_guest": 1}}}}}, "structure": {"host": {"relaxed_in": "r²SCAN+rVV10", "relaxed_by": "our DFT code", "cell": {"a": 5.942}, "sites": [["Pb", "4a", 0, 0, 0], ["S", "4b", 0.5, 0.5, 0.5]], "starting_structure": "a measured one from the Crystallography Open Database"}, "defect_in_r²SCAN+rVV10": {"supercell_vectors_Å": [[8.913, 0.0, -8.913], [0.0, 8.913, -8.913], [8.913, 8.913, 0.0]], "the_16_nearest_atoms_from_the_guest_by_charge_Å": {"+2": [["S", 0.0, 2.61, -0.01], ["S", 0.0, -2.62, -0.01], ["S", -0.01, -0.02, 2.65], ["S", -2.65, -0.01, 0.0], ["S", 2.65, -0.02, -0.02], ["S", 0.01, -0.01, -2.65], ["Pb", 0.0, 2.97, 2.96], ["Pb", 2.97, 2.97, 0.0], ["Pb", -2.97, 2.98, 0.0], ["Pb", 0.0, 2.98, -2.98], ["Pb", -2.97, -2.99, 0.0], ["Pb", 0.0, -2.99, 2.98], ["Pb", 0.01, -2.99, -2.98], ["Pb", 2.99, 0.0, 2.99], ["Pb", -2.99, -0.01, 2.99], ["Pb", 2.99, -2.99, -0.01]]}}}, "notes": {"on all the methods": ["Charges from +2 to 0 were calculated, in a supercell of 54 atoms whose images lie 12.6 Å apart. There, at one mean-value k-point, away from Γ, VASP relaxed 13 defect structures with PBEsol, and then, with r²SCAN+rVV10, the best at each charge that the defect held. A relaxation stops, often at its first step in the second functional, once it is predicted to gain under 4 meV more in the first or 8 meV in the second (16 after its first step), and that gain is counted. One that runs out of steps may have up to 50 meV left. The size correction (after Kumagai and Oba) uses a static permittivity of over 200. Of the structures in PBEsol, 4 began from random distortions, at a charge of +2. Where PBEsol left other forms near the best there, the lowest few were relaxed in r²SCAN+rVV10 too. That stage found no clearly lower state that is counted.", "Only the nearest neighbours are listed, so longer bonds may be left out.", "Every value leaves out spin–orbit coupling, which in r²SCAN+rVV10 narrows the host's gap by 0.48 eV (82%).", "The host was relaxed with its symmetry kept. On a coarser k-mesh that both codes took, VASP's gap with the supercell's PAW files differs from our DFT code's in HSE06 by +0.011 eV (+1.4%), and in DD-RSH-CAM by +0.051 eV (+8.7%). The conduction-band bottom is set by our DFT code's gap, so depths below it from VASP's cells would change by as much against VASP's own.", "DD-RSH-CAM's share of exact exchange comes from the electronic permittivity in r²SCAN, and wasn't made self-consistent. Fitted to the screening in the random-phase approximation on r²SCAN's bands, its inverse range is 1.22 Å⁻¹.", "Spin–orbit coupling closes the host's gap in r²SCAN, or nearly does, and may invert its bands, so that gap's change may understate how far the edges move.", "The search can still miss a lower structure. In 91 settled defects of a random sample, twelve further random starting structures at each charge that they held lowered the least energy at some Fermi level by over 0.1 eV in 11, in r²SCAN's first supercell. The median of those falls was 0.4 eV (17% of the gap), and the largest 1.9 eV. Counting unstable charges too, 27 of 424 states fell by over 0.1 eV. This record's values include no such further random structures.", "To scale any error here, 0.1 eV is 12% of this crystal's gap in HSE06. The tests and other runs of ours that the methods' notes cite mostly used earlier builds of the programs."], "on r²SCAN+rVV10": ["Aligned by the mean electrostatic potential, HSE06's valence-band top lies 0.15 eV below r²SCAN+rVV10's, and its conduction-band bottom 0.06 eV above r²SCAN+rVV10's, whose gap is 0.60 eV with the supercell's settings. Unless it is said below, a deep level stays put while those edges move, so its depth changes by that edge's shift.", "With r²SCAN+rVV10, VASP also relaxed the states that are stable or nearly so in a larger supercell, of 128 atoms whose images lie 16.8 Å apart, and corrected them likewise. That changed their energies by +0.05 eV at +2. In that cell they and the perfect crystal were last relaxed with four k-points in place of one, which by itself changed their energies by up to 0.04 eV. The results include those changes, while the structures are the first cell's. Any other charge takes the change of the nearest one that was repeated. Counting from the valence-band top, the first cell alone gave (+2/+1) shallow, under 0.01 eV from the conduction-band bottom by a hydrogen-like model; (+1/0) shallow, under 0.01 eV from the conduction-band bottom by a hydrogen-like model.", "The level (+2/+1) is shallow: no deeper state of its electron was found by a search that began in PBEsol, and a hydrogen-like model with a calculated band mass of 0.19 free-electron masses binds it by under 0.01 eV. The level (+1/0) is shallow: no deeper state of its electron was found by a search that began in PBEsol, and a hydrogen-like model with a calculated band mass of 0.19 free-electron masses binds it by under 0.01 eV.", "At a charge of +2, it has 6 S at 2.61 to 2.65 Å, where Pb had 6 S at 2.97 Å.", "Where Zr has a partly filled d or f shell, its levels are less sure, since r²SCAN misplaces such a shell. No run was made at a negative charge, since the search stops where PBEsol shows no level of the defect's own for more electrons, so such a state isn't ruled out.", "With the Fermi level less than 0.53 eV above the valence-band top its energy is below zero, so it would form until it had pushed the Fermi level back.", "The chemical potentials rest on energies at 0 K in r²SCAN+rVV10, by our DFT code, of the elements, the host and any competing phases, each relaxed within its symmetry and searched for lower magnetic states in small cells. Those phases were picked from lists of known and predicted crystals by earlier calculations and learned potentials' estimates, so one may have been missed. Unmeasured cells that seem to be only the host with a little of the guest weren't counted."], "on HSE06": ["Our DFT code then relaxed the perfect cell and two of the defect's structures in HSE06, on the same lattice but without dispersion forces. The perfect cell's atoms hardly moved. The valence-band top is the perfect cell's highest level, moved by HSE06's step from its k-point to the true top, and the gap of 0.8 eV is HSE06's by our DFT code.", "At each structure's end our DFT code searched for a lower electronic state, with the net spin free. The atoms were held in that search, so it can miss a state that is lower only once they have moved. For the states that count it found none more than 0.03 eV lower.", "With r²SCAN+rVV10, VASP also relaxed the states that are stable or nearly so in a larger supercell, of 128 atoms whose images lie 16.8 Å apart, and corrected them likewise. That changed their energies by +0.05 eV at +2. In that cell they and the perfect crystal were last relaxed with four k-points in place of one, which by itself changed their energies by up to 0.04 eV. HSE06 wasn't run in that cell, and its energies at those charges are given the same changes. Any other charge takes the change of the nearest one that was repeated.", "As the Fermi level rises through the gap, the defect's charge goes from +2 to +1, then 0. (+2/+1) is shallow: no deeper state of its electron was found, and a hydrogen-like model with a calculated band mass of 0.19 free-electron masses binds it by under 0.01 eV. (+1/0) is shallow: no deeper state of its electron was found, and a hydrogen-like model with a calculated band mass of 0.19 free-electron masses binds it by under 0.01 eV. No negative state was found to be stable in the gap.", "Counting from the valence-band top, the study from r²SCAN+rVV10's energies, in the same gap, has (+2/+1) shallow, under 0.01 eV from the conduction-band bottom by a hydrogen-like model; (+1/0) shallow, under 0.01 eV from the conduction-band bottom by a hydrogen-like model.", "At a charge of +2, it has 6 S at 2.59 to 2.63 Å, where Pb had 6 S at 2.97 Å.", "In HSE06 some of the charge is in a band at a charge of +1, so that state is left out.", "The defect's own relaxation in HSE06 gained 0.02 eV at +2.", "Where Zr has a partly filled d or f shell, its levels are less sure, since its starting structures and spins come from semilocal functionals, and a hybrid too can misplace such a shell. No run was made at a negative charge, since the search stops where PBEsol shows no level of the defect's own for more electrons, so such a state isn't ruled out.", "These further numbers aren't settled. A state at a charge of +1 isn't counted, since some of the charge is in a band. If it is counted, then by HSE06's own states, at +2 and +1, (+2/+1) lies 0.25 eV inside the conduction band. The energy of so spread an electron depends on the cell. At its one k-point, the perfect crystal's lowest empty level lies 0.35 eV above the conduction-band bottom, and the electron gains up to 0.09 eV by exchange with itself.", "A shallow level's depth isn't the hybrid's own, since the model takes the mass and permittivity that the study in r²SCAN used."], "on DD-RSH-CAM": ["Our DFT code then relaxed the perfect cell and two of the defect's structures in DD-RSH-CAM, on the same lattice but without dispersion forces. The perfect cell's atoms hardly moved. The valence-band top is the perfect cell's highest level, moved by DD-RSH-CAM's step from its k-point to the true top, and the gap of 0.6 eV is DD-RSH-CAM's by our DFT code. DD-RSH-CAM's share of exact exchange falls from 100% at short range to 7% at long range, which is the inverse of the crystal's electronic permittivity, and is half way between at 0.4 Å.", "At each structure's end our DFT code searched for a lower electronic state, with the net spin free. The atoms were held in that search, so it can miss a state that is lower only once they have moved. For the states that count it found none more than 0.03 eV lower.", "With r²SCAN+rVV10, VASP also relaxed the states that are stable or nearly so in a larger supercell, of 128 atoms whose images lie 16.8 Å apart, and corrected them likewise. That changed their energies by +0.05 eV at +2. In that cell they and the perfect crystal were last relaxed with four k-points in place of one, which by itself changed their energies by up to 0.04 eV. DD-RSH-CAM wasn't run in that cell, and its energies at those charges are given the same changes. Any other charge takes the change of the nearest one that was repeated.", "As the Fermi level rises through the gap, the defect's charge goes from +2 to +1, then 0. (+2/+1) is shallow: no deeper state of its electron was found, and a hydrogen-like model with a calculated band mass of 0.19 free-electron masses binds it by under 0.01 eV. (+1/0) is shallow: no deeper state of its electron was found, and a hydrogen-like model with a calculated band mass of 0.19 free-electron masses binds it by under 0.01 eV. No negative state was found to be stable in the gap.", "Counting from the valence-band top, the study from r²SCAN+rVV10's energies, in HSE06's gap of 0.8 eV, has (+2/+1) shallow, under 0.01 eV from the conduction-band bottom by a hydrogen-like model; (+1/0) shallow, under 0.01 eV from the conduction-band bottom by a hydrogen-like model.", "At a charge of +2, it has 6 S at 2.58 to 2.63 Å, where Pb had 6 S at 2.97 Å.", "In DD-RSH-CAM some of the charge is in a band at a charge of +1, so that state is left out.", "The defect's own relaxation in DD-RSH-CAM gained 0.03 eV at +2.", "Where Zr has a partly filled d or f shell, its levels are less sure, since its starting structures and spins come from semilocal functionals, and a hybrid too can misplace such a shell. No run was made at a negative charge, since the search stops where PBEsol shows no level of the defect's own for more electrons, so such a state isn't ruled out.", "These further numbers aren't settled. A state at a charge of +1 isn't counted, since some of the charge is in a band. If it is counted, then by DD-RSH-CAM's own states, at +2 and +1, (+2/+1) lies 0.25 eV inside the conduction band. The energy of so spread an electron depends on the cell. At its one k-point, the perfect crystal's lowest empty level lies 0.37 eV above the conduction-band bottom, and the electron gains up to 0.12 eV by exchange with itself.", "A shallow level's depth isn't the hybrid's own, since the model takes the mass and permittivity that the study in r²SCAN used."]}, "run_times": ["HSE06 single point, with a search for lower states, in our DFT code (54 atoms): 236 s on 8 vCPUs (AMD EPYC).", "HSE06 relaxation, with a search for lower states, in our DFT code, 3 runs (54 atoms): 85 to 2,355 s each on 8 vCPUs (AMD EPYC, Intel Xeon).", "HSE06 band edges of the host in our DFT code (2 atoms): 5 s on 16 vCPUs (AMD EPYC).", "DD-RSH-CAM single point, with a search for lower states, in our DFT code (54 atoms): 211 s on 8 vCPUs (AMD EPYC).", "DD-RSH-CAM relaxation, with a search for lower states, in our DFT code, 3 runs (54 atoms): 161 to 520 s each on 8 vCPUs (AMD EPYC, Intel Xeon).", "DD-RSH-CAM band edges of the host in our DFT code (2 atoms): 6 s on 16 vCPUs (AMD EPYC).", "HSE06 single point of a reference in our DFT code, 2 runs (1 to 2 atoms): 15 to 18 s each on 8 vCPUs (AMD EPYC).", "r²SCAN+rVV10 single point, with a search for lower states, in our DFT code, 2 runs (54 atoms): 29 to 269 s each on 8 vCPUs (AMD EPYC, Intel Xeon).", "r²SCAN+rVV10 single point of a reference in our DFT code, 2 runs (1 to 2 atoms): 2 to 17 s each on 8 vCPUs (AMD EPYC, Intel Xeon)."]}